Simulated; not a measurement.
{"formula": "CoFeRhO4", "space_group": "P4_122", "property": "effective masses", "method": {"name": "r²SCAN+U without spin–orbit coupling or phonons, as the bare bands' conductivity masses, averaged over each edge's carriers at 300 K", "program": "The DFT code and BoltzTraP2 26.3.1"}, "notes": ["A carrier's mass is the harmonic mean over directions.", "The distance to the next band is the least at one k-point, among the states within 0.1 eV of the edge.", "A density-of-states mass is that of one band with both spins which would hold as many carriers.", "The moments are held in their order, which a real crystal may have lost at 300 K. Another order, even of nearly the same energy, can halve or double a heavy mass.", "Values are capped at 50 mₑ. A heavier mass is only rough, and the interpolation's noise can make it far too light.", "These masses can depend strongly on the U, and with the same U two codes differed by a quarter in one of our tests. Real carriers in such a crystal may hop as small polarons, which are left out.", "Coordinates of k are in the reciprocal axes of the conventional cell.", "The remaining notes are on the crystal's structure and ground state.", "In our tests on oxides, the gap in r²SCAN with a U missed measured ones by 0.5 eV on average, and was about as often too wide as too narrow.", "r²SCAN+U can choose the wrong magnetic order, or give one to a crystal that really has none."], "caution": "Some of these results are doubtful; see the notes after them.", "structure": {"cell": {"a": 5.989, "c": 8.491}, "sites": [["Co", "4c", 0.2536, 0.2536, 0.375], ["Fe", "4a", 0, 0.2468, 0], ["Rh", "4b", 0.5, 0.244, 0], ["O", "8d", 0.013, 0.2462, 0.7609], ["O", "8d", 0.2487, 0.4761, 0.9906]], "relaxed_in": "r²SCAN+U (U = 2.3 eV on Co and 2.5 eV on Fe)", "starting_structure": "a calculated one from the Open Quantum Materials Database"}, "values": {"electron_mass_mₑ": 30, "electron_masses_by_direction_mₑ": {"in the ab plane": "over 50", "along c": 14}, "electron_density_of_states_mass_mₑ": 19, "effective_density_of_conduction_states_at_300_K_per_cm3": 2.1e+21, "conduction_bottom_at": "near k = (0.33, 0.33, 0)", "distance_to_the_next_conduction_band_of_its_spin_eV": 0.0, "distance_to_the_conduction_bottom_of_the_other_spin_eV": 0.25, "hole_mass_mₑ": 3.0, "hole_masses_by_direction_mₑ": {"in the ab plane": 2.6, "along c": 4.4}, "hole_density_of_states_mass_mₑ": 1.9, "effective_density_of_valence_states_at_300_K_per_cm3": 6.6e+19, "valence_top_at": "M", "distance_to_the_next_valence_band_of_its_spin_eV": 0.04, "distance_to_the_valence_top_of_the_other_spin_eV": 0.3}, "ground_state": {"method": "r²SCAN+U", "program": "dft", "energy_above_hull_meV_per_atom": 0, "magnetic_order": "ferrimagnetic"}, "notes_on_the_results": {"notes": ["Electrons, whose edge lies at a point near k = (0.33, 0.33, 0): 68 mₑ in the ab plane and 13.8 along c, with a harmonic mean of 29.5. Their density-of-states mass, that of one band with both spins which would hold as many carriers as all their valleys do, is 19.1 mₑ. At the edge's own wavevector, the next band of its spin lies 0.07 eV higher. Among the states within 0.1 eV of the edge, that vertical distance falls to zero. The other spin's edge lies about 0.25 eV higher.", "HSE06 puts the conduction bottom at Γ, so the electrons' masses may differ from these.", "The gap of these bands, 1.38 eV, is well under HSE06's, 2.57, but HSE06 can overstate the gaps of such compounds, so either may be the nearer."], "on_the_method": {"known_error": "We have no test on magnets or on bands as narrow as its electrons', whose masses depend strongly on the functional and the U, and whose real carriers often hop as small polarons."}}, "run_times": {"this_property": ["r²SCAN+U single point with band energies, 6 runs (28 atoms, 150 k-points, spin-polarised): from 17 s (bands at 1 k-point) to 4.6 min (bands at 320 k-points) on 16 vCPUs, summing to 12 min.", "BoltzTraP2, band interpolation and Boltzmann transport (28 atoms, 25 bands, 198 irreducible k-points): 9 s on 4 vCPUs (AMD EPYC).", "Together these used 3.3 vCPU-hours."]}}